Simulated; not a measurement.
{"formula": "PtSb2", "space_group": "Pa-3", "property": "the elastic constants, and the bulk, shear and Young's moduli, in a hybrid", "method": {"name": "small strains in a hybrid, starting from the crystal as relaxed in r²SCANh", "program": "dft", "run_in": "r²SCANh", "as_run": ["The DFT code strained the relaxed crystal in r²SCANh. Its stresses are corrected for a coarse k-mesh by runs of r²SCAN. r²SCAN has next to no gap there, so that correction is rough. With unscreened exchange a metal's shear constants may be further off."], "in_general": "The crystal is strained slightly along each independent direction, in the hybrid that relaxed it and its own magnetic order. Each cell's atoms are relaxed on a coarse k-mesh, and r²SCAN's change of stress on a fine one corrects for that, except in a magnetic or correlated insulator, or where a strain nearly closes r²SCAN's gap. The moduli are Hill's means at 0 K. The DFT code relaxes the crystal and each strained cell's atoms, and gives the stresses. Our own scripts combine them and fit the constants."}, "caution": "Some of these results are doubtful; see the notes after them.", "values": {"bulk_modulus_in_GPa": 124, "shear_modulus_in_GPa": 76, "Young's_modulus_in_GPa": 190}, "structure": {"cell": {"a": 6.476}, "sites": [["Pt", "4a", 0, 0, 0], ["Sb", "8c", 0.3757, 0.3757, 0.3757]], "relaxed_in": "r²SCANh", "starting_structure": "a measured one from the Crystallography Open Database"}, "notes_on_the_results": {"notes": ["The DFT code strained the relaxed crystal in r²SCANh. Its stresses are corrected for a coarse k-mesh by runs of r²SCAN. r²SCAN has next to no gap there, so that correction is rough. With unscreened exchange a metal's shear constants may be further off.", "Elastic constants in GPa (atoms relaxed under strains of about 2%): C₁₁ = 261, C₁₂ = 54.6, C₄₄ = 62.3.", "A polycrystal, by Hill's mean: bulk modulus 124 GPa, shear modulus 76.4 GPa, Young's modulus 190 GPa, Poisson's ratio 0.24.", "With 54 k-points on the coarse mesh in place of 32, the bulk and shear moduli are 124 and 76.9 GPa, and single strains' stiffnesses move by up to 1%.", "Held at the hybrid's lattice and not its own, and with its atoms relaxed, r²SCAN gives a bulk modulus of 126 GPa and a shear modulus of 72.9 GPa."], "on_the_method": {"caveats": ["With 54 k-points on the coarse mesh in place of 32, the bulk and shear moduli are 124 and 76.9 GPa, and single strains' stiffnesses move by up to 1%."]}}, "run_times": {"this_calculation": ["r²SCAN relaxation in a fixed cell for the elastic constants, 3 runs (12 atoms, 9×9×9 k-mesh): from 14 s (3 steps) to 3.2 min (4 steps) on 16 vCPUs, summing to 5.2 min.", "r²SCANh relaxation in a fixed cell for the elastic constants, 2 runs (12 atoms, 32 k-points, 3 steps): 4.3 to 6.8 min each on 16 vCPUs.", "r²SCAN single point for the elastic constants, 4 runs (12 atoms): from 6 s (32 k-points) to 7 s (54 k-points) on 4 vCPUs (AMD EPYC), summing to 26 s.", "r²SCAN single point for the elastic constants, 2 runs (12 atoms, 9×9×9 k-mesh): 18 to 30 s each on 16 vCPUs (AMD EPYC).", "r²SCANh single point for the elastic constants, 2 runs (12 atoms, 54 k-points): 74 to 89 s each on 16 vCPUs (AMD EPYC).", "Together these used 5.3 vCPU-hours."]}}